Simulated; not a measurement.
{"formula": "Bi2CoPdO6", "space_group": "P2_1/c", "property": "band gap and magnetic moments under pressure", "method": {"name": "r²SCAN+U (U = 2.3 eV on Co), from cells of slightly less and more volume with the shape and atoms relaxed, at 0 K", "program": "dft", "known_error": "In our tests of r²SCAN on nine mostly stiff crystals without moments, the gap's dE/d ln V was on average 1.0 eV from the measured one and its dE/dP 7 meV per GPa, though a soft crystal's error per GPa can be many times that, and those tests say nothing of a magnet's slopes."}, "notes": ["The slopes leave out spin–orbit coupling, which can change them.", "The remaining notes are on the crystal's structure and ground state.", "In our tests on oxides, the gap in r²SCAN with a U missed measured ones by 0.5 eV on average, and was about as often too wide as too narrow.", "r²SCAN+U can choose the wrong magnetic order, or give one to a crystal that really has none."], "caution": "Some of these results are doubtful; see the notes after them.", "structure": {"cell": {"a": 5.441, "b": 5.799, "c": 9.459, "beta": 124.33}, "sites": [["Bi", "4e", 0.2459, 0.0618, 0.7363], ["Co", "2a", 0, 0, 0], ["Pd", "2d", 0.5, 0, 0.5], ["O", "4e", 0.1525, 0.0376, 0.2542], ["O", "4e", 0.2121, 0.6798, 0.0301], ["O", "4e", 0.3612, 0.2137, 0.0606]], "relaxed_in": "r²SCAN+U (U = 2.3 eV on Co)", "starting_structure": "a calculated one from the Open Quantum Materials Database"}, "values": {"gap_slope_with_pressure_meV_per_GPa": null, "gap_slope_with_log_volume_eV": null, "least_direct_gap_slope_with_log_volume_eV": null, "log_moment_slope_with_log_volume": 0.08, "hydrostatic_bulk_modulus_GPa": 107}, "ground_state": {"method": "r²SCAN+U", "program": "dft", "energy_above_hull_meV_per_atom": 53, "band_gap_eV": 1.04, "band_gap_with_spin_orbit_eV": 0.98, "magnetic_order": "antiferromagnetic"}, "notes_on_the_results": {"notes": ["With 2% less and more volume (steps of 0.02 in ln V), and the shape and atoms relaxed, in the same magnetic order, the pressure changes by +2.28 and −2.00 GPa, which is a bulk modulus of 107 GPa. Each 1% of volume changes a by 0.44%, b by 0.21% and c by 0.26%, and the angles too.", "The r²SCAN+U gap changes by −56 meV when squeezed and by +33 meV when stretched. Those make no single slope. The squeezed side alone gives a dE/d ln V of 2.82 eV and the stretched side 1.63, and neither counts as a result.", "The least direct gap changes by −76 meV when squeezed and by +59 meV when stretched. Those make no single slope. The squeezed side alone gives a dE/d ln V of 3.79 eV and the stretched side 2.93, and neither counts as a result.", "The integral of the spin density's size, which is 0.30 μB per atom, changes by −0.17% when squeezed and by +0.14% when stretched, so d ln m/d ln V is 0.08."]}, "run_times": {"this_property": ["r²SCAN+U relaxation in a fixed cell, 9 runs (40 atoms, 80 k-points, spin-polarised): from 2.8 min (3 steps) to 6.6 min (5 steps) on 16 vCPUs, summing to 41 min.", "r²SCAN+U single point with band energies, 3 runs (40 atoms, 80 k-points, spin-polarised): from 99 s (bands at 37 k-points) to 5.0 min (bands at 72 k-points) on 16 vCPUs (Intel Xeon), summing to 8.6 min.", "Together these used 13 vCPU-hours."]}}